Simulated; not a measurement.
{"formula": "C14H20N2O2S", "space_group": "P2_1", "property": "band gap", "method": {"name": "HSE06, without phonons or spin–orbit coupling, but for the values that name the coupling", "program": "dft", "known_error": "In our tests on crystals of molecules or rare-gas atoms, HSE06's gap was 2 to 4.6 eV narrower than our G₀W₀'s and 3.8 narrower than one measured band gap, though 0.3 above one edge of absorption."}, "notes": ["Coordinates of k are in the reciprocal axes of the conventional cell."], "structure": {"cell": {"a": 10.03, "b": 6, "c": 11.321, "beta": 109.71}, "sites": [["C", "2a", 0.016, 0, 0.3315], ["C", "2a", 0.035, 0.1151, 0.6363], ["C", "2a", 0.0808, 0.3312, 0.6728], ["C", "2a", 0.1095, 0.5708, 0.4059], ["C", "2a", 0.1524, 0.2977, 0.987], ["C", "2a", 0.1595, 0.9527, 0.3741], ["C", "2a", 0.1637, 0.3794, 0.1186], ["C", "2a", 0.2021, 0.0556, 0.0146], ["C", "2a", 0.2088, 0.7378, 0.4128], ["C", "2a", 0.2701, 0.4363, 0.9615], ["C", "2a", 0.3212, 0.3201, 0.1779], ["C", "2a", 0.3254, 0.0737, 0.142], ["C", "2a", 0.3646, 0.6924, 0.4646], ["C", "2a", 0.3833, 0.4652, 0.0966], ["H", "2a", 0.022, 0.6675, 0.6958], ["H", "2a", 0.0497, 0.3152, 0.9133], ["H", "2a", 0.1111, -0.0143, 0.6374], ["H", "2a", 0.0949, 0.2864, 0.1581], ["H", "2a", 0.1156, 0.9545, 0.0238], ["H", "2a", 0.1468, 0.4049, 0.4386], ["H", "2a", 0.143, 0.5576, 0.1234], ["H", "2a", 0.2354, 0.0853, 0.3811], ["H", "2a", 0.2287, 0.5998, 0.9244], ["H", "2a", 0.2339, 0.9813, 0.9402], ["H", "2a", 0.3079, 0.9645, 0.2124], ["H", "2a", 0.3711, 0.1767, 0.8884], ["H", "2a", 0.37, 0.3546, 0.278], ["H", "2a", 0.386, 0.5218, 0.4988], ["H", "2a", 0.3801, 0.6385, 0.1259], ["H", "2a", 0.4159, 0.7222, 0.3946], ["H", "2a", 0.4141, 0.8045, 0.5433], ["H", "2a", 0.4277, 0.0285, 0.1345], ["H", "2a", 0.4134, 0.8709, 0.809], ["H", "2a", 0.4686, 0.7887, 0.9532], ["O", "2a", 0.2696, 0.6354, 0.7098], ["O", "2a", 0.3338, 0.2512, 0.6632], ["N", "2a", 0.3297, 0.3384, 0.8725], ["N", "2a", 0.4718, 0.9197, 0.8974], ["S", "2a", 0.2631, 0.3969, 0.7245]], "relaxed_in": "r²SCAN+rVV10", "starting_structure": "a measured one from the Crystallography Open Database"}, "values": {"band_gap_eV": 5.02, "gap_type": "indirect", "valence_top_at": "zone-boundary point k = (0.5, 0, −0.5)", "conduction_bottom_at": "Γ", "least_direct_gap_eV": 5.06, "least_direct_gap_at": "Γ", "band_gap_with_spin_orbit_eV": 5.02}, "ground_state": {"method": "r²SCAN+rVV10", "program": "dft", "energy_above_hull_meV_per_atom": 162, "band_gap_eV": 4.04, "magnetic_order": "none"}, "notes_on_the_results": {"notes": ["Spin–orbit coupling doesn't change the gap in r²SCAN on this structure, and so is taken not to change HSE06's."]}, "run_times": {"this_property": ["HSE06 single point with band energies (78 atoms, 12 k-points, bands at 7 k-points): 81 s on 16 vCPUs (Intel Xeon).", "r²SCAN single point, 2 runs (78 atoms): 14 s (16 k-points) and 37 s (60 k-points) on 16 vCPUs (Intel Xeon).", "r²SCAN single point with band energies, 2 runs (78 atoms, 16 k-points): 25 s (bands at 55 k-points) and 31 s (bands at 29 k-points) on 16 vCPUs.", "r²SCAN+SOC single point with band energies (78 atoms, 16 k-points, with a search for the band edges over many further k-points): 4.2 min on 16 vCPUs (Intel Xeon).", "Together these used 2.0 vCPU-hours.", "Of these, the runs added for a study of the band edges with spin–orbit coupling (methods run: r²SCAN, r²SCAN+SOC) used 96 vCPU-minutes.", "A calculation may also rest on runs that weren't added for it."]}}